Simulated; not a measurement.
{"formula": "Sr2GeS8O28", "space_group": "P2_1/c", "property": "spin–orbit splittings at the band edges", "method": {"name": "r²SCAN with spin–orbit coupling", "program": "dft", "known_error": "In our tests on 11 semiconductors with no atom heavier than tellurium, r²SCAN's split-off energies were typically 5% under the measured ones (in Carrier and Wei, arXiv:cond-mat/0403409), while its gaps are usually too narrow, and its spin splittings have had only one test against measurement (Sakano et al., arXiv:1205.3005)."}, "notes": ["The bands, and so the gap, were made self-consistent with spin–orbit coupling, with no atom moved.", "The crystal has an inversion, which with time reversal keeps every level twofold, so no band's spins are split.", "The remaining notes are on the crystal's structure and ground state.", "The gap in r²SCAN is typically 20 to 30% too narrow, by our tests."], "values": {"r²SCAN_gap_without_the_coupling_eV": 4.48, "r²SCAN_gap_with_the_coupling_eV": 4.48, "valence_top_at": "Γ", "conduction_bottom_at": "Γ", "valence_spin_splitting_meV": 0, "valence_spin_splitting_coefficient_α_eV_Å": 0, "conduction_spin_splitting_meV": 0, "conduction_spin_splitting_coefficient_α_eV_Å": 0}, "structure": {"cell": {"a": 7.005, "b": 13.101, "c": 13.39, "beta": 114.04}, "sites": [["Sr", "4e", 0.3555, 0.1359, 0.6589], ["Ge", "2a", 0, 0, 0], ["S", "4e", 0.1246, 0.7201, 0.5883], ["S", "4e", 0.1853, 0.5284, 0.895], ["S", "4e", 0.2654, 0.0833, 0.2291], ["S", "4e", 0.2801, 0.1505, 0.9397], ["O", "4e", 0.0354, 0.6972, 0.0147], ["O", "4e", 0.0368, 0.0431, 0.6578], ["O", "4e", 0.0439, 0.1865, 0.8614], ["O", "4e", 0.081, 0.0223, 0.1492], ["O", "4e", 0.1419, 0.6258, 0.5276], ["O", "4e", 0.2188, 0.0826, 0.3336], ["O", "4e", 0.2489, 0.1885, 0.1977], ["O", "4e", 0.2457, 0.0604, 0.0013], ["O", "4e", 0.2661, 0.0063, 0.5062], ["O", "4e", 0.3079, 0.6037, 0.8695], ["O", "4e", 0.311, 0.7364, 0.6838], ["O", "4e", 0.3631, 0.1196, 0.8637], ["O", "4e", 0.3821, 0.2313, 0.0139], ["O", "4e", 0.4583, 0.0323, 0.2492]], "relaxed_in": "r²SCAN", "starting_structure": "a calculated one from the Materials Project"}, "ground_state": {"method": "r²SCAN", "program": "dft", "energy_above_hull_meV_per_atom": 0, "magnetic_order": "none"}, "notes_on_the_results": {"notes": ["Without the coupling, neither edge is a threefold level that lies clear of the other bands, so no split-off energy is given."]}, "run_times": {"this_property": ["r²SCAN+SOC single point with band energies (78 atoms, 12 k-points, with a search for the band edges over many further k-points): 1.8 min on 16 vCPUs (AMD EPYC)."]}}